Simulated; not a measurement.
{"property": "segregation of a dopant, solute or vacancy to a planar fault", "host": "Cu", "host_structure": "fcc", "fault": "intrinsic stacking fault on (1 1 1)", "guest": "As on a site of Cu", "series": ["Guests on sites of Cu at the intrinsic stacking fault on (1 1 1) in fcc Cu"], "definition": "A segregation energy is that of the cell with the guest at a site, less that with it at the reference, 11.4 Å from the fault's middle. A negative one means that the fault binds the guest.", "method": "r²SCAN, with plane waves and PAW, in a fixed periodic cell of 132 sites, in which the faults lie 23 Å apart and the guest 8.8 Å from its images. The learned potential PET-MAD, which knows no charge, relaxed 15 starts, with the guest or its neighbours pushed off each site. r²SCAN relaxed every atom, from each ideal site, keeping each start's symmetry. The plane waves faded out smoothly about a cutoff of 450 eV, with Gaussian smearing of 0.2 eV, and energies are taken to zero width. It was relaxed on 4×4×1 k-points, and its energy is on 7×7×2. The DFT code's search for lower electronic states ran on each final structure, on the coarser mesh, and included magnetic ones. PBEsol and RPBE repeated the main sites as single points on r²SCAN's structures, at 360 and 360 eV. The structures were scaled by 0.997 for PBEsol and 1.027 for RPBE, which brings the pure host to that functional's own volume. There is no spin–orbit coupling, and no vibration or temperature. Neighbours are listed out to 3.08 Å, or to 1.22 times the nearest one's distance if that is more.", "known_errors": "No segregation energy has been checked directly. The changes that they imply in an intrinsic fault's energy missed their check against four measured alloys of Cu and Ag, with 5 to 10% of solute: all fell, as measured, but the median error was 75% (8 mJ/m²), and the three of Cu fell too far. Wider or longer cells, or denser k-meshes, moved the energies of ten substitutional solutes in nonmagnetic elemental metals by 0.005 eV (5%) on average, and at most by 0.02. Larger cells weren't tried in compounds. A search with three times the starts and no symmetry changed one of 13 cases drawn at random, none of them an interstitial, by over 0.01 eV. That was Ni in TiN, by 0.06, which can leave its site in several directions. A metal's expansion is an estimate, corrected by the finer mesh's stress and a guessed stiffness, and can differ by 0.05 Å from its relaxed structure's.", "segregation_energy_on_the_site_nearest_the_fault's_middle_eV": {"r2SCAN": -0.134, "PBEsol": -0.135, "RPBE": -0.097}, "agreement": "The methods agree on the sign. They span 0.038, or 31% of their mean size.", "sites": [{"height_ang": -1.04, "segregation_energy_eV": {"r2SCAN": -0.134, "PBEsol": -0.135, "RPBE": -0.097}, "r2SCAN": {"without_the_guest": {"stacking": "hexagonal", "neighbours_ang": "9 Cu at 2.529, 3 Cu at 2.535", "bader_charge_e": 0.0}, "neighbours_ang": "6 Cu at 2.561, 3 Cu at 2.569, 3 Cu at 2.575", "move_off_the_site_ang": 0.01, "bader_charge_e": -0.38, "segregation_on_the_coarser_mesh_eV": -0.119}}, {"height_ang": -3.1, "segregation_energy_eV": {"r2SCAN": -0.059, "PBEsol": -0.061, "RPBE": -0.042}, "r2SCAN": {"without_the_guest": {"stacking": "cubic", "neighbours_ang": "12 Cu at 2.528", "bader_charge_e": 0.0}, "neighbours_ang": "6 Cu at 2.560, 3 Cu at 2.567, 3 Cu at 2.578", "move_off_the_site_ang": 0.01, "bader_charge_e": -0.38, "segregation_on_the_coarser_mesh_eV": -0.062}}, {"height_ang": -5.17, "segregation_energy_eV": {"r2SCAN": -0.006}, "r2SCAN": {"without_the_guest": {"stacking": "cubic", "neighbours_ang": "12 Cu at 2.528", "bader_charge_e": 0.0}, "neighbours_ang": "6 Cu at 2.560, 6 Cu at 2.571", "move_off_the_site_ang": 0.0, "bader_charge_e": -0.37, "segregation_on_the_coarser_mesh_eV": -0.021}}, {"height_ang": -9.3, "segregation_energy_eV": {"r2SCAN": 0.002}, "r2SCAN": {"without_the_guest": {"stacking": "cubic", "neighbours_ang": "12 Cu at 2.528", "bader_charge_e": 0.0}, "neighbours_ang": "6 Cu at 2.560, 6 Cu at 2.572", "move_off_the_site_ang": 0.0, "bader_charge_e": -0.38, "segregation_on_the_coarser_mesh_eV": 0.001}}, {"height_ang": 11.36, "role": "the reference", "stands_at_eV": 0.0, "r2SCAN": {"without_the_guest": {"stacking": "cubic", "neighbours_ang": "12 Cu at 2.528", "bader_charge_e": 0.0}, "neighbours_ang": "6 Cu at 2.560, 6 Cu at 2.572", "move_off_the_site_ang": 0.0, "bader_charge_e": -0.38}}], "change_in_the_fault's_energy_for_each_percent_of_those_sites_mJ_per_m2": {"about": "It's an estimate for dilute guests spread at random, with no segregation. One part sums the energies on the 6 atomic planes of Cu nearest the fault, and is uncertain by about 0.9, from the reference alone. The other is from the fault's own stress, as each per cent changes the lattice by +0.148%, taken as alike along all axes.", "r2SCAN": -11.0, "its_parts": {"from_the_sites": -11.5, "from_the_lattice": 0.5}}, "relaxation_volume_at_the_reference_from_the_cell's_pressure_r2SCAN_ang3": 5.1, "clean_fault_r2SCAN": {"energy_mJ_per_m2": 50.4, "expansion_along_the_normal_ang": 0.01, "volume_for_each_site_ang3": 11.43}, "perfect_crystal_r2SCAN": {"space_group": "Fm-3m (225)", "unstrained_cell_to_which_the_indices_refer": {"a_ang": 3.576, "b_ang": 3.576, "c_ang": 3.576, "alpha": 90.0, "beta": 90.0, "gamma": 90.0}, "bulk_modulus_at_fixed_shape_and_sites_GPa": 162}, "structures_r2SCAN": {"about": "The atoms are those nearest the guest, in Å from it, with z along the fault's normal.", "cell_ang": [[7.585, -4.379, 0.0], [0.0, 8.759, 0.0], [0.0, 0.0, 22.719]], "at_a_height_of_-1.04_ang": ["As 0.000 0.000 0.000", "Cu 1.280 2.219 -0.008", "Cu 2.561 -0.001 -0.008", "Cu -1.282 -2.217 -0.008", "Cu 1.282 -2.217 -0.008", "Cu -2.561 -0.001 -0.008", "Cu -1.280 2.219 -0.008", "Cu 1.281 0.740 2.099", "Cu 0.000 -1.480 2.099", "Cu -1.281 0.740 2.099", "Cu 1.280 0.739 -2.108", "Cu 0.000 -1.479 -2.108", "Cu -1.280 0.739 -2.108", "Cu -2.540 -1.466 2.085", "Cu 2.540 -1.466 2.085", "Cu 0.000 2.933 2.085", "Cu -2.541 -1.467 -2.095", "Cu 2.541 -1.467 -2.095", "Cu 0.000 2.935 -2.095", "Cu 0.000 0.000 4.148", "Cu 3.790 2.188 -0.008", "Cu 0.000 -4.377 -0.008", "Cu -3.790 2.188 -0.008", "Cu 1.266 -3.653 2.078", "Cu -2.531 2.923 2.078", "Cu 1.266 -3.651 -2.088", "Cu -2.529 2.922 -2.088", "Cu -1.265 -0.730 -4.155", "Cu 0.000 1.461 -4.155", "Cu 1.265 -0.730 -4.155"], "at_the_reference": ["As 0.000 0.000 0.000", "Cu 1.280 2.217 0.000", "Cu 2.560 0.000 0.000", "Cu -1.280 -2.217 0.000", "Cu 1.280 -2.217 0.000", "Cu -2.560 0.000 0.000", "Cu -1.280 2.217 0.000", "Cu 1.281 0.740 -2.104", "Cu -1.281 -0.740 2.104", "Cu 1.281 -0.740 2.104", "Cu 0.000 -1.479 -2.104", "Cu 0.000 1.479 2.104", "Cu -1.281 0.740 -2.104", "Cu 2.541 1.467 2.087", "Cu -2.541 -1.467 -2.087", "Cu 0.000 -2.934 2.087", "Cu 2.541 -1.467 -2.087", "Cu -2.541 1.467 2.087", "Cu 0.000 2.934 -2.087", "Cu 3.793 2.190 0.000", "Cu 0.000 4.379 0.000", "Cu 3.793 -2.190 0.000", "Cu 2.528 -2.922 2.075", "Cu 1.266 -3.650 -2.075", "Cu -1.266 3.650 2.075", "Cu -2.528 2.922 -2.075", "Cu 1.265 0.730 4.149", "Cu -1.265 -0.730 -4.149", "Cu 0.000 -1.460 4.149", "Cu 1.265 -0.730 -4.149"]}, "run_times": ["r²SCAN relaxation of the perfect crystal, in the DFT code (1 atoms): 12 s on 8 vCPUs (AMD EPYC).", "r²SCAN relaxation of a fault, with single points of it and of the perfect crystal, in the DFT code (11 atoms): 221 s on 16 vCPUs (AMD EPYC).", "a search of a guest's sites and forms on the learned potential PET-MAD (132 atoms): 41 s on 16 vCPUs (Intel Xeon).", "r²SCAN runs of the wide cell without a guest, in the DFT code, 2 runs (132 atoms): 41 to 160 s each on 16 vCPUs (AMD EPYC).", "r²SCAN relaxation and single point of a guest at one site, in the DFT code, 5 runs (132 atoms): 764 to 1,096 s each on 16 vCPUs (AMD EPYC).", "PBEsol search for the perfect crystal's volume, in the DFT code (1 atoms): 4 s on 8 vCPUs (AMD EPYC).", "PBEsol single points on r²SCAN's structures, in the DFT code, 3 runs (132 atoms): 269 to 602 s each on 16 vCPUs (AMD EPYC).", "RPBE search for the perfect crystal's volume, in the DFT code (1 atoms): 6 s on 8 vCPUs (AMD EPYC).", "RPBE single points on r²SCAN's structures, in the DFT code, 3 runs (132 atoms): 228 to 481 s each on 16 vCPUs (AMD EPYC)."]}